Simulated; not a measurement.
{"formula": "Cs3Bi2", "space_group": "C2/c", "property": "magnetic ground state among collinear orders", "method": {"name": "r²SCAN+rVV10", "program": "dft", "known_error": "On metals with no moment on V to Ni or in an f shell in our tests, it told rightly whether a magnet has a net moment or is an antiferromagnet in 4 of 7, gave moments to 7 of 18 that have no magnetic order, and made weak magnets' moments several times too large. Its competing phases and elements may have used one too. Put on one zero, their energies agreed within 0.13 meV per atom in nine of ten, but about one magnetic run in fifty ended in another state."}, "notes": ["The moments are spins alone, and a site's is that within a sphere whose radius is about 0.4 of its atom's shortest bond.", "The values with spin–orbit coupling rest on a further run, with no atom moved and the spins started along c. All the others leave it out.", "r²SCAN+rVV10 can give a metal moments that are too large, or that the real one lacks, and can choose the wrong order."], "caution": "Some of these results are doubtful; see the notes after them.", "values": {"magnetic_order": "ferromagnetic", "kind_of_order_is_decided_in_this_method": false, "net_moment_μB_per_formula_unit": 1.0, "magnetisation_T": 0.046, "site_moments_μB": {"Bi": 0.15}, "spin_polarisation_at_fermi_level_percent": -99, "whole_band_gap_of_the_insulating_spin_eV": 0.76, "with_spin_orbit": {"sizes_of_spin_moments_μB": {"Bi": 0.0}, "net_spin_moment_μB_per_formula_unit": 0.0}, "without_it_on_the_same_k_points": {"sizes_of_spin_moments_μB": {"Bi": 0.15}, "net_spin_moment_μB_per_formula_unit": 1.0}, "list_of_orders": [{"order": "parallel spins", "energy_meV_per_magnetic_atom": 0}, {"order": "no moments", "energy_meV_per_magnetic_atom": 38}]}, "structure": {"cell": {"a": 10.02, "b": 10.197, "c": 10.182, "beta": 103.39}, "sites": [["Cs", "4e", 0, 0.1606, 0.25], ["Cs", "8f", 0.2155, 0.4503, 0.9889], ["Bi", "8f", 0.0963, 0.221, 0.6605]], "relaxed_in": "r²SCAN+rVV10", "starting_structure": "a measured one from the Crystallography Open Database"}, "ground_state": {"method": "r²SCAN+rVV10", "program": "dft", "energy_above_hull_meV_per_atom": 22}, "notes_on_the_results": {"notes": ["By their coarse meshes of k-points, the list's energies can be several meV off.", "The polarisation is averaged over about 0.1 eV, and is negative since it favours the minority spin.", "The magnetic order is undecided, since a rougher run with opposed spins, which are slight within the atomic spheres, ended near or below parallel spins and wasn't followed up. The values are for the lowest of the other states.", "No state is clearly lower than this one, of those found from 11 collinear starts. The list's distances and energies, per Bi, are from rougher runs with fewer k-points, on the structure relaxed from parallel spins. With the two compared states relaxed and with the full k-points, the best other state lies 35 meV per Bi higher. One rougher run, whose opposed spins are slight within the atomic spheres, ended 0.9 meV per Bi below parallel spins, and isn't counted among the other states. So their lead may be smaller.", "It is a half-metal, with its gap in the majority spin.", "Its states at the Fermi level have no value with spin–orbit coupling, since the ground state and the further runs with it and without it don't all have the same net moment, which may or may not be the coupling's doing.", "The moments vanish in a run with spin–orbit coupling, so the magnetic order that is given may exist only without it."]}}